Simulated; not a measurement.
{"material": "amorphous La₅₈Si₂₄Hf₁₈ oxide", "family": "amorphous high-κ oxides", "design": {"base": "La", "second": "Hf", "second_percent": 18, "third": "Si", "third_percent": 24, "fourth": null, "fourth_percent": 0, "nitrogen": 0}, "nominal_atomic_percent": {"Hf": 6.64, "La": 21.4, "O": 63.1, "Si": 8.86}, "method": "One cell of this glass, which learned potentials quenched from the melt and DFT then relaxed. One cell's values scatter about the glass's. Springs kept the hot anions from pairing. So fast a quench leaves more disorder than a real glass has, and the composition may really crystallise or unmix. VASP then calculated the cells in r²SCAN+rVV10 at one k-point, without spin. A cell counts as relaxed if no force is over 0.15 eV/Å. A learned potential proposes how the ions follow a strain or a field, and directions in which it slides are pinned. That can leave one cell's modulus a fifth too high. The moduli are Voigt's averages, an upper bound. Neighbours are counted within 1.32 times the cation's usual distance to its three nearest anions, and their means are over the cations. The mean bond length averages each kind of bond's median. The formation energy is from the elements' crystals and molecules, whose runs had their own cutoff and k-meshes, with no correction. The electrons' responses are plain r²SCAN's. The spectrum is of independent electrons on a finer mesh, with the empty bands raised by HSE06's shift. Tauc's line is fitted where α is 30,000 to 200,000 per cm, and no gap is given where it ends well below the cells' lowest transitions. The index is at 633 nm, from ε∞ in a finite field, with that spectrum's dispersion.", "check_against_measurements": {"summary": "Against measurements on dense films and bulk glasses of oxides and oxynitrides, this method's mean error, and its root-mean-square error in a change, were: density 1% low and 5% (45 cases); Young's modulus 18% low and 21% (29 cases); index 1% high and 3% (34 cases); dielectric constant κ 3% low and 37% (76 cases); Tauc gap 13% low and 23% (31 cases, and 1 with no value). Over amorphous materials of all sorts, they were 1% high and 2% for 50 bond lengths, and 1% high and 13% for 53 coordination numbers. No formation energy or thermal conductivity was compared.", "properties": {"density": {"bar": "met", "least_change_taken_as_resolved": "12%"}, "Young's modulus": {"bar": "missed, with an error in a change of 21% (23% among films), against a bar of 11% and 64% for predicting no change", "least_change_taken_as_resolved": "26%"}, "refractive index": {"bar": "missed, with an error in a change of 4.1% among films, against a bar of 3.5% and 19% for predicting no change", "least_change_taken_as_resolved": "7%"}, "dielectric constant κ": {"bar": "missed, with an error in a change of 37% (45% among films), against a bar of 15% and 90% for predicting no change", "least_change_taken_as_resolved": "57%"}, "Tauc gap": {"bar": "missed, with an error in a change of 23%, against a bar of 9% and 39% for predicting no change", "least_change_taken_as_resolved": "26%"}, "mean bond length": {"bar": "missed, with an error in a change of 2.7% among films, against a bar of 2% and 22% for predicting no change", "least_change_taken_as_resolved": "4%"}, "mean coordination number": {"bar": "missed, with an error in a change of 13% (15% among films), against a bar of 10% and 69% for predicting no change", "least_change_taken_as_resolved": "17%"}}}, "known_limit": "In the comparison with measurements, five of nine films with much La or Zr had a calculated κ of 1.6 to 1.8 times the measured one, though two of LaLuO₃ had a third too little. So a rise in κ that comes from adding either may not be real.", "atoms_in_the_cell": {"Hf": 7, "La": 22, "O": 65, "Si": 9}, "density_g_per_cm3": 6.273, "youngs_modulus_gpa": 98.284, "mean_coordination": 6.316, "mean_bond_length_angstrom": 2.312, "formation_energy_ev_per_atom": -3.608, "static_dielectric_constant": 20.001, "refractive_index": 1.982, "tauc_gap_ev": 5.609, "bulk_modulus_gpa": 96.336, "shear_modulus_gpa": 36.95, "electronic_dielectric_constant": 3.826, "hse06_gap_between_levels_at_gamma_ev": 4.978, "failures": [], "structure_from_the_learned_potential": {"cubic_cell_side_angstrom": 11.44, "positions_angstrom": {"Hf": [[8.133, 6.115, 11.216], [4.689, 0.804, 9.926], [6.609, 3.33, 9.143], [6.075, 6.678, 5.356], [6.074, 6.513, 8.705], [7.879, 0.116, 7.923], [3.388, 4.782, 3.213]], "La": [[1.23, 2.606, 0.907], [5.24, 10.33, 3.132], [6.202, 9.134, 10.823], [3.719, 4.952, 10.827], [11.317, 11.425, 9.803], [9.113, 4.124, 2.892], [2.637, 8.324, 1.018], [6.052, 2.605, 1.307], [8.313, 0.753, 4.29], [10.008, 3.056, 7.085], [2.516, 8.76, 8.899], [0.977, 2.591, 4.7], [5.446, 9.568, 7.017], [0.265, 5.795, 10.121], [8.864, 8.567, 2.763], [0.693, 10.778, 2.964], [5.767, 6.614, 1.999], [3.006, 5.317, 7.057], [8.448, 0.402, 0.412], [0.527, 6.699, 3.637], [10.832, 10.128, 6.228], [2.583, 0.294, 6.888]], "O": [[2.926, 1.729, 9.149], [3.054, 10.727, 2.032], [10.202, 2.89, 4.725], [10.07, 7.238, 11.275], [0.503, 1.944, 8.27], [2.624, 6.594, 5.088], [4.667, 8.356, 4.66], [10.239, 3.885, 9.312], [4.962, 8.188, 9.084], [9.889, 9.915, 0.475], [3.538, 1.42, 0.423], [10.52, 2.097, 11.301], [3.487, 10.44, 10.852], [11.402, 5.109, 6.4], [5.232, 2.855, 10.513], [9.115, 0.354, 9.52], [1.473, 4.706, 0.205], [4.93, 8.735, 1.413], [7.012, 11.081, 6.064], [1.098, 6.881, 7.928], [7.575, 5.118, 9.425], [0.571, 8.933, 10.592], [9.833, 6.301, 3.132], [7.095, 7.511, 3.864], [9.486, 0.693, 6.656], [3.487, 2.819, 4.036], [11.181, 7.714, 5.715], [0.973, 10.418, 8.055], [4.81, 6.801, 6.955], [6.268, 1.316, 8.702], [7.614, 7.72, 0.912], [5.055, 5.467, 4.147], [1.394, 4.469, 3.282], [0.521, 1.599, 2.726], [9.663, 4.635, 0.217], [7.297, 4.933, 1.309], [2.411, 2.934, 6.84], [6.08, 0.234, 11.376], [6.836, 5.044, 6.203], [2.076, 8.789, 3.836], [7.6, 2.896, 7.25], [4.331, 4.163, 1.599], [8.048, 2.75, 10.582], [6.811, 10.136, 8.786], [0.157, 8.399, 1.72], [9.879, 6.885, 7.87], [7.598, 3.164, 4.531], [1.981, 4.244, 9.016], [5.039, 4.728, 8.633], [1.251, 0.133, 0.395], [5.377, 2.706, 5.797], [7.469, 10.548, 2.584], [0.981, 0.183, 5.166], [2.61, 6.983, 10.455], [8.287, 1.974, 2.072], [7.296, 7.571, 7.106], [2.911, 9.042, 6.418], [5.682, 1.39, 3.38], [3.181, 6.486, 2.152], [4.133, 10.902, 8.384], [9.152, 9.449, 7.763], [10.021, 10.332, 3.981], [5.83, 6.419, 10.842], [4.137, 0.385, 5.115], [7.905, 7.641, 9.522]], "Si": [[9.602, 3.309, 10.685], [6.827, 3.465, 5.892], [1.907, 2.746, 8.404], [11.242, 6.64, 6.924], [4.671, 1.826, 4.584], [8.613, 7.96, 8.061], [3.044, 8.208, 5.015], [2.865, 11.403, 0.574], [10.848, 8.619, 0.243]]}}, "structure_relaxed_by_dft": {"cubic_cell_side_angstrom": 11.401, "positions_angstrom": {"Hf": [[8.096, 6.085, 11.181], [4.66, 0.792, 9.895], [6.565, 3.326, 9.104], [6.066, 6.655, 5.358], [6.057, 6.486, 8.663], [7.829, 0.174, 7.878], [3.375, 4.773, 3.234]], "La": [[1.234, 2.605, 0.901], [5.245, 10.31, 3.121], [6.184, 9.092, 10.793], [3.701, 4.943, 10.811], [11.263, 11.363, 9.772], [9.121, 4.1, 2.86], [2.632, 8.306, 1.022], [6.04, 2.622, 1.306], [8.321, 0.788, 4.267], [9.977, 3.048, 7.069], [2.511, 8.728, 8.861], [0.954, 2.608, 4.692], [5.444, 9.536, 6.989], [0.257, 5.796, 10.075], [8.84, 8.53, 2.767], [0.708, 10.754, 2.969], [5.755, 6.585, 2.016], [3.008, 5.287, 7.035], [8.404, 0.398, 0.398], [0.536, 6.681, 3.604], [10.78, 10.099, 6.208], [2.577, 0.281, 6.856]], "O": [[2.903, 1.708, 9.133], [3.059, 10.703, 2.045], [10.118, 2.827, 4.693], [10.023, 7.215, 11.236], [0.491, 1.925, 8.224], [2.634, 6.559, 5.057], [4.669, 8.327, 4.641], [10.214, 3.884, 9.269], [4.95, 8.157, 9.058], [9.856, 9.9, 0.426], [3.519, 1.423, 0.422], [10.491, 2.082, 11.254], [3.475, 10.387, 10.824], [11.364, 5.069, 6.342], [5.209, 2.854, 10.487], [9.077, 0.404, 9.463], [1.424, 4.708, 0.229], [4.914, 8.703, 1.418], [6.999, 11.037, 6.024], [1.11, 6.837, 7.88], [7.55, 5.095, 9.378], [0.575, 8.877, 10.529], [9.813, 6.279, 3.093], [7.082, 7.479, 3.863], [9.46, 0.693, 6.623], [3.46, 2.806, 4.034], [11.135, 7.688, 5.679], [0.964, 10.385, 8.02], [4.782, 6.812, 6.932], [6.211, 1.322, 8.661], [7.592, 7.695, 0.918], [5.053, 5.428, 4.163], [1.375, 4.464, 3.288], [0.509, 1.615, 2.718], [9.63, 4.617, 0.213], [7.268, 4.892, 1.316], [2.415, 2.917, 6.813], [6.054, 0.221, 11.35], [6.747, 5.023, 6.311], [2.077, 8.756, 3.805], [7.581, 2.832, 7.213], [4.311, 4.148, 1.614], [8.012, 2.742, 10.531], [6.807, 10.129, 8.754], [0.153, 8.391, 1.709], [9.855, 6.821, 7.847], [7.533, 3.255, 4.491], [1.964, 4.224, 9.001], [4.989, 4.719, 8.611], [1.232, 0.107, 0.406], [5.352, 2.681, 5.798], [7.458, 10.516, 2.556], [0.97, 0.196, 5.155], [2.605, 6.954, 10.423], [8.288, 1.965, 2.068], [7.289, 7.551, 7.071], [2.9, 9.021, 6.39], [5.673, 1.399, 3.365], [3.171, 6.457, 2.139], [4.116, 10.851, 8.361], [9.168, 9.396, 7.776], [9.997, 10.302, 3.959], [5.824, 6.389, 10.813], [4.134, 0.358, 5.089], [7.877, 7.602, 9.492]], "Si": [[9.571, 3.294, 10.637], [6.789, 3.465, 5.885], [1.896, 2.729, 8.376], [11.208, 6.6, 6.88], [4.655, 1.813, 4.574], [8.604, 7.915, 8.042], [3.045, 8.18, 4.992], [2.851, 11.364, 0.58], [10.81, 8.593, 0.225]]}}, "run_times": ["melt and quench on the learned potential PET-MAD-S 1.6 (with VASP's single points, to correct its pressure), 6 runs (100 to 103 atoms): 6,574 to 8,392 s each on 4 vCPUs (AMD EPYC).", "r²SCAN+rVV10 relaxation in VASP, 6 runs (100 to 103 atoms): 349 to 3,306 s each on 16 vCPUs (AMD EPYC, Intel Xeon).", "r²SCAN response to a field in VASP, 4 runs (100 to 103 atoms): 1,968 to 4,030 s each on 16 vCPUs (AMD EPYC, Intel Xeon).", "r²SCAN+rVV10 force constants in VASP, 4 runs (100 to 103 atoms): 858 to 2,227 s each on 16 vCPUs (AMD EPYC, Intel Xeon).", "r²SCAN+rVV10 elastic constants in VASP, 6 runs (100 to 103 atoms): 1,365 to 3,761 s each on 16 vCPUs (AMD EPYC).", "HSE06 levels in VASP, 4 runs (100 to 103 atoms): 308 to 550 s each on 16 vCPUs (AMD EPYC, Intel Xeon).", "r²SCAN optical spectrum in VASP, 4 runs (100 to 103 atoms): 916 to 1,964 s each on 16 vCPUs (AMD EPYC, Intel Xeon)."]}